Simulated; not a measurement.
{"step": "SiICH2CHCH2* → CH2CHCH2* + SiI*", "face": "NiSi(111)", "about": "Part of a network of reactions for the thermal atomic layer deposition of NiSi on itself. The slab was cut from the crystal at rev-vdW-DF2's lattice (a = 5.156, b = 3.364, c = 5.600 Å), and is 8.2 Å thick, with its lowest 57% of atoms held and Ni and Si outermost. In rev-vdW-DF2 it had the lowest surface energy, by only 1 to 3%, of 39 endings of 9 low-index faces that aren't polar, each in its smallest cell, at chemical potentials midway between those of the film's equilibria with its two neighbouring solids. In rev-vdW-DF2's tests of this slab with Cl, CO and an adatom, a finer k-mesh than the energies' moved an energy of adsorption by up to 0.01 eV (0.8%), a wider cell (where the site was the same) by 0.009 eV (0.7%), and more held layers by 0.03 eV (2.3%), where the percentages are of those energies' mean size.", "method": "Plane-wave PAW DFT in our DFT code. rev-vdW-DF2 made the structures and vibrations, from starts that learned potentials proposed, and r²SCAN+rVV10, optB88-vdW and RPBE are single points on those structures. optB88-vdW is close kin to rev-vdW-DF2, so their agreement shows little, and RPBE has no dispersion, so it binds large fragments too weakly. A star marks what is adsorbed. Each fragment is alone in its cell on a clean face, where a film that grows is crowded and rough. Energies are electronic, with no zero-point energy unless they say so. The slab is Ni42Si48, with its lowest 51 atoms held, in a cell of 1.16 nm² by 25 Å, with a dipole correction. Its k-mesh is 2×2 shifted for structures and 3×3 shifted for energies, which are extrapolated from a Gaussian smearing of 0.2 eV. Each energy had a search for lower electronic states. rev-vdW-DF2's also tested for a magnet, and the other methods have spin only where it found one. Wavenumbers are with the slab held still, so by the reduced mass the stretch of a bond to one of its atoms is too low, by up to about half where that atom is much the lighter. Reactants and products are each at their lowest found, and apart, from runs that aren't among those timed here. Atoms count as bonded within 1.22 times the sum of their covalent radii plus 0.1 Å, and hollows of different stacking aren't told apart.", "search": "The learned potential PET-MAD began 18 scans and 40 guesses with the bonds half made, and refined the lowest, which it also tried at 24 other places. Another learned potential climbed from 32 copies of the lowest tops. DFT tried 3 of the lowest paths, and a lower one may exist. Moves between sites and conformers are taken to be faster than the step. One calculator jumped between all these structures, which is the likely cause of any warning on its trajectory's energy.", "known_errors": ["Against 15 barriers of small molecules on Ru, Rh, Ir and NiAl, derived from measurements (three are those of functionals that match molecular beams, one of them RPBE), the mean absolute error was 0.41 eV (46% of the mean size) in rev-vdW-DF2, 0.50 (55%) in r²SCAN+rVV10, 0.35 (39%) in optB88-vdW and 0.16 (18%) in RPBE. On average rev-vdW-DF2 put the 7 from the gas 0.56 eV (77%) too low, the 5 splittings on the surface 0.29 eV (31%) too low and the 3 recombinations 0.28 eV (22%) too high. In rev-vdW-DF2, 29 differences between them of over 0.2 eV (0.87 on average) were 58% off, and 86% had the right sign. So rev-vdW-DF2 missed our pass mark (0.2 eV and 25%, with differences under 50% off and 85% right in sign). RPBE met it. Trends between faces are barely tested. No measured case had a halogen, a precursor or a large ligand, or was on Mo or a silicide.", "A random 162 steps were searched again on PET-MAD alone, about three times as hard and from another seed. In rev-vdW-DF2 its top was over 0.1 eV lower (about 14% of a typical barrier) in 24, and that much higher in 11. Only 10 of the lower ones were converged saddles that lead to the products, and those were at most 0.5 eV lower.", "As a test of the program alone, VASP made r²SCAN+rVV10 single points on the same structures for 1099 steps of smaller fragments without spin. Its barriers differed from our DFT code's by a mean 0.004 eV (0.6% of their mean size), and by at most 0.03."], "outcome": "The top is a saddle that was converged on DFT's forces, with a negative curvature along its mode. DFT relaxations from its two sides gave the structures before and after it. Those could stop at 0.05 eV/Å, so either may be a shelf and no true minimum.", "top_above_the_reactants_eV": {"rev-vdW-DF2": 0.94, "r²SCAN+rVV10": 1.07, "optB88-vdW": 0.91, "RPBE": 0.9, "range": "0.17 eV, 18% of their mean size (0.16 eV without RPBE)"}, "reaction_energy_eV": {"rev-vdW-DF2": -0.72, "r²SCAN+rVV10": -0.9, "optB88-vdW": -0.68, "RPBE": -0.76, "range": "0.22 eV, 29% of their mean size (0.22 eV without RPBE)", "signs": "agree"}, "rates": {"about": "By transition-state theory, at kT/h over the highest in free energy of the top and the two sides, with no tunnelling, diffusion or count of equivalent paths. Where two fragments meet, a constant is per site, and is to be multiplied by both coverages. The adsorbate's atoms vibrate harmonically on a rigid slab, with imaginary modes and those under 50 cm⁻¹ raised to that, which understates the entropy of what is loosely bound.", "°C": [200, 300, 400], "forward": {"rev-vdW-DF2_zero_point_change_to_the_top_eV": -0.04, "rev-vdW-DF2_prefactor_over_the_top_at_300_°C_per_s": "4.0e+13", "log10_rate_constant_per_s": {"rev-vdW-DF2": [3.9, 5.6, 6.9], "r²SCAN+rVV10": [2.5, 4.5, 5.9], "optB88-vdW": [4.2, 5.9, 7.2], "RPBE": [4.3, 6.0, 7.2], "range": [1.8, 1.5, 1.3], "range_without_RPBE": [1.7, 1.4, 1.3]}}, "backward": {"rev-vdW-DF2_zero_point_change_to_the_top_eV": -0.03, "rev-vdW-DF2_prefactor_over_the_top_at_300_°C_per_s": "7.1e+13", "log10_rate_constant_per_s": {"rev-vdW-DF2": [-3.6, -0.4, 1.8], "r²SCAN+rVV10": [-6.9, -3.2, -0.6], "optB88-vdW": [-2.8, 0.2, 2.3], "RPBE": [-3.6, -0.4, 1.8], "range": [4.1, 3.4, 2.9], "range_without_RPBE": [4.1, 3.4, 2.9]}}}, "in_rev-vdW-DF2": {"apart": {"SiICH2CHCH2*": "C to 1 Si (×2); Si to 1 Ni and 3 Si", "CH2CHCH2*": "C to 1 Si (×3)", "SiI*": "Si to 2 Ni and 3 Si"}, "along_the_path": {"before": {"eV_against_the_top_on_the_structures_mesh": -0.95, "parting_C6–Si9_Å": 1.92, "bonded": "C to 1 Si (×2); Si to 1 Ni and 3 Si"}, "top": {"eV_against_the_top_on_the_structures_mesh": 0.0, "parting_C6–Si9_Å": 2.51, "bonded": "C to 1 Si; Si to 1 Ni and 3 Si"}, "after": {"eV_against_the_top_on_the_structures_mesh": -0.37, "parting_C6–Si9_Å": 4.76, "bonded": "C to 1 Si; Si to 1 Ni and 3 Si"}}, "at_the_top": {"bonds_to_the_slab_Å": {"C1–Si(s)": [1.96], "Si9–Si(s)": [2.35, 2.48, 2.64], "Si9–Ni(s)": [2.38]}, "own_bonds_Å": {"C1–C4": 1.47, "C4–C6": 1.37, "Si9–I10": 2.58}, "bader_charge_e": -0.54, "bader_charges_e": {"C1": -0.58, "C4": -0.04, "C6": -0.15, "Si9": 0.43, "I10": -0.4}, "work_function_eV": {"clean": 4.92, "with_it": 4.6}, "d_band_centre_of_the_bonded_atoms_when_clean_eV": -1.9, "largest_move_of_a_slab_atom_Å": 0.57, "wavenumbers_cm-1": "161i 24 47 82 97 128 154 186 283 302 320 369 509 693 734 845 911 957 1008 1064 1181 1250 1363 1407 1509 2933 2993 3025 3040 3117", "structure_Å": "C1 0.00 0.00 1.98; H2 0.54 -0.82 2.48; H3 0.43 0.96 2.30; C4 -1.45 -0.04 2.24; H5 -2.01 0.87 2.00; C6 -2.13 -1.11 2.78; H7 -1.58 -1.94 3.22; H8 -3.16 -0.97 3.11; Si9 -2.99 -2.64 0.99; I10 -3.22 -4.54 2.71; Si(s) 0.46 -0.09 0.08; Si(s) -4.11 -4.10 -0.68; Ni(s) -4.73 -1.72 -0.35; Si(s) -2.71 -0.46 -0.47; Si(s) -1.01 -3.01 -0.22"}}, "doubts": ["Some of these results are doubtful; see the notes after them."], "notes_on_the_results": {"doubts": ["SiICH2CHCH2* moves an atom of the slab by 1.12 Å, so it doesn't simply lie on the face as that was cut."]}, "run_times": ["a search for a fragment's poses with the learned potential PET-MAD (100 atoms): 558 s on 16 vCPUs (AMD EPYC).", "a search for a step's saddles with the learned potential PET-MAD (100 atoms): 1,575 s on 16 vCPUs (AMD EPYC).", "rev-vdW-DF2 search for a saddle and its ends in our DFT code, with the learned potential PET-MAD choosing the steps, 2 runs (100 atoms): 634 to 974 s each on 16 vCPUs (AMD EPYC).", "rev-vdW-DF2 relaxation of a slab in our DFT code (90 atoms): 40 s on 16 vCPUs (AMD EPYC).", "rev-vdW-DF2 single point on a slab in our DFT code, with a search for lower electronic states, 3 runs (90 to 100 atoms): 27 to 255 s each on 16 vCPUs (AMD EPYC).", "r²SCAN+rVV10 single point on a slab in our DFT code, with a search for lower electronic states, 2 runs (90 to 100 atoms): 126 to 149 s each on 16 vCPUs (AMD EPYC).", "optB88-vdW single point on a slab in our DFT code, with a search for lower electronic states, 2 runs (90 to 100 atoms): 44 to 58 s each on 16 vCPUs (AMD EPYC).", "RPBE single point on a slab in our DFT code, with a search for lower electronic states, 2 runs (90 to 100 atoms): 29 to 75 s each on 16 vCPUs (AMD EPYC, Intel Xeon).", "searches for saddles and their ends with a learned potential, and not DFT (100 atoms): 9 s on one shared H100.", "rev-vdW-DF2 force constants of an adsorbate by finite differences in our DFT code, 2 runs (100 atoms): 394 to 799 s each on 16 vCPUs (AMD EPYC, Intel Xeon)."]}